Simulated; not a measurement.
{"formula": "Co2Ni8Pd", "space_group": "C2/m", "property": "magnetic ground state among collinear orders", "method": {"name": "r²SCAN", "program": "dft", "known_error": "On metals of V to Ni other than oxides and halides in our tests, it told rightly whether a magnet has a net moment or is an antiferromagnet in 82 of 96, made strong magnets' net moments 14% too large on average, and gave moments to 13 of 22 that have no magnetic order. Its competing phases and elements may have used any of our builds. Put on one zero, their energies agreed within 0.13 meV per atom in nine of ten, but about one magnetic run in fifty ended in another state."}, "notes": ["The moments are spins alone, and a site's is that within a sphere whose radius is about 0.4 of its atom's shortest bond.", "A label such as Ni1 counts that element's sites, in the structure's order.", "Moments that are too large can reverse the polarisation's sign, as they do in iron.", "r²SCAN puts the magnetic metals Cr, Fe and Co too low in energy beside many of their compounds, so one that has been made can seem unstable, most of all where that element is among its competing phases.", "In our tests r²SCAN made most magnetic metals' net moments too large, a few by over half. A weak moment can be several times too large, and even a large one may not be real."], "caution": "Some of these results are doubtful; see the notes after them.", "values": {"magnetic_order": "ferromagnetic", "kind_of_order_is_decided_in_this_method": true, "net_moment_μB_per_formula_unit": 9.89, "magnetisation_T": 0.95, "site_moments_μB": {"Co": 2.03, "Ni1": 0.8, "Ni2": 0.82, "Ni3": 0.79, "Ni4": 0.81, "Pd": 0.23}, "spin_polarisation_at_fermi_level_percent": -73, "list_of_orders": [{"order": "parallel spins", "energy_meV_per_magnetic_atom": 0}, {"order": "spins opposed in none of the Ni1–Ni4 pairs at 2.42 Å, none of the Co–Ni3 pairs at 2.43 Å, all of the Ni4–Ni4 pairs at 2.44 Å and none of the Ni2–Ni2 pairs at 2.45 Å", "energy_meV_per_magnetic_atom": 36}, {"order": "spins opposed in none of the Ni1–Ni4 pairs at 2.42 Å, none of the Co–Ni3 pairs at 2.43 Å, none of the Ni4–Ni4 pairs at 2.44 Å and all of the Ni2–Ni2 pairs at 2.45 Å", "energy_meV_per_magnetic_atom": 51}]}, "structure": {"cell": {"a": 12.785, "b": 3.51, "c": 5.566, "beta": 104.73}, "sites": [["Co", "4i", 0.271, 0, 0.3674], ["Ni", "4i", 0.0927, 0, 0.461], ["Ni", "4i", 0.1851, 0, 0.9079], ["Ni", "4i", 0.359, 0, 0.809], ["Ni", "4i", 0.4504, 0, 0.2815], ["Pd", "2a", 0, 0, 0]], "relaxed_in": "r²SCAN", "starting_structure": "a calculated one from the Alexandria database"}, "ground_state": {"method": "r²SCAN", "program": "dft", "energy_above_hull_meV_per_atom": 26}, "notes_on_the_results": {"notes": ["By their coarse meshes of k-points, the list's energies can be several meV off.", "The polarisation is averaged over about 0.1 eV, and is negative since it favours the minority spin.", "This is the lowest state found from 47 collinear starts. The list's distances and energies, per Co or Ni atom, are from rougher runs with fewer k-points, on the structure relaxed from parallel spins. With the two compared states relaxed and with the full k-points, the best other state lies 35 meV per Co or Ni atom higher. The list leaves out further states, from +75 up."]}}